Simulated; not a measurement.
{"formula": "C2H4CuN8O2", "space_group": "P-1", "property": "electronic permittivity and Born charges", "method": {"name": "HSE06 perturbation theory, with the ions held, on the structure from r²SCAN+rVV10, in its magnetic order", "program": "dft", "known_error": "In our tests of HSE06 on 15 magnetic insulators, beside four in which it gave no value or didn't finish, the electronic permittivity was typically 6% from the measured one, and no crystal's mean error was much over 10%, except in two compounds of Eu, whose values were 20 and 51% too high, but no tested crystal was molecular or hydrogen-bonded or was made of layers or chains."}, "notes": ["The indices and the reflectance, at normal incidence, hold well below the gap and above the vibrations, and the polarisability is by Clausius and Mossotti's relation. A single permittivity is a mean over directions, and the single index and the reflectance follow from the mean electronic permittivity. The principal indices are listed lowest first, and the birefringence is their spread.", "Tensors have x along a and y in the plane of a and b, and a Born tensor is that of the atom at its site's listed position, with a row for each direction of the field. An element's sites are numbered in the structure's order.", "The structure's stability wasn't tested in HSE06.", "The remaining notes are on the crystal's structure and ground state.", "r²SCAN binds monovalent Cu in oxides too weakly against divalent Cu and the metal, by about 0.1 eV for each Cu atom in our test against measurement. So it makes Cu₂O unstable against CuO and Cu, though the real one is stable.", "Without a U, the gap in r²SCAN+rVV10 of a compound with moments on an open d shell can be several times too narrow.", "r²SCAN+rVV10 can choose the wrong magnetic order, or give one to a crystal that really has none."], "caution": "The crystal's structure or ground state is in some doubt; see the notes after the results.", "structure": {"cell": {"a": 7.23, "b": 7.407, "c": 7.354, "alpha": 119.35, "beta": 107.62, "gamma": 91.53}, "sites": [["Cu", "2i", 0.1827, 0.4511, 0.2217], ["C", "2i", 0.4014, 0.2424, 0.6339], ["C", "2i", 0.439, 0.7373, 0.1786], ["O", "2i", 0.1816, 0.1956, 0.9477], ["O", "2i", 0.1733, 0.7096, 0.4812], ["N", "2i", 0.1511, 0.1209, 0.3361], ["N", "2i", 0.1504, 0.6421, 0.9325], ["N", "2i", 0.2411, 0.3075, 0.3925], ["N", "2i", 0.2494, 0.0762, 0.4875], ["N", "2i", 0.2567, 0.6238, 0.103], ["N", "2i", 0.2634, 0.7617, 0.9069], ["N", "2i", 0.3992, 0.3888, 0.5786], ["N", "2i", 0.4462, 0.8246, 0.0595], ["H", "2i", 0.0731, 0.0694, 0.8686], ["H", "2i", 0.1992, 0.8462, 0.4889], ["H", "2i", 0.2164, 0.7324, 0.6328], ["H", "2i", 0.3101, 0.1523, -0.0441]], "relaxed_in": "r²SCAN+rVV10", "starting_structure": "a measured one from the Crystallography Open Database"}, "values": {"electronic_permittivity": 2.91, "refractive_index": 1.71, "principal_refractive_indices": [1.519, 1.736, 1.846], "birefringence": 0.327, "reflectance_below_the_gap": 0.068, "electronic_polarisability_Å3_per_formula_unit": 14.8, "electronic_permittivity_tensor": [[2.71, 0.12, 0.41], [0.12, 3.0, -0.31], [0.41, -0.31, 3.02]], "born_charges_e": [{"site": "Cu", "mean": 2.1, "tensor": [[1.98, 0.05, 0.04], [0.04, 2.18, -0.04], [0.19, 0.04, 2.14]]}, {"site": "C1", "mean": 0.29, "tensor": [[0.3, -0.09, 0.13], [-0.04, 0.17, 0.03], [0.2, 0.02, 0.4]]}, {"site": "C2", "mean": 0.45, "tensor": [[0.42, -0.07, 0.22], [0.01, 0.34, -0.09], [0.12, -0.2, 0.61]]}, {"site": "O1", "mean": -1.27, "tensor": [[-1.56, -0.12, -0.19], [-0.28, -0.97, -0.21], [-0.16, -0.4, -1.28]]}, {"site": "O2", "mean": -1.28, "tensor": [[-0.89, -0.06, 0.26], [-0.1, -1.61, 0.1], [0.08, 0.06, -1.34]]}, {"site": "N1", "mean": -0.32, "tensor": [[-0.45, -0.03, -0.37], [-0.07, 0.12, -0.24], [-0.43, -0.1, -0.63]]}, {"site": "N2", "mean": -0.33, "tensor": [[-0.68, -0.01, -0.36], [-0.13, -0.02, -0.21], [-0.24, -0.11, -0.29]]}, {"site": "N3", "mean": -0.29, "tensor": [[-0.18, 0.08, -0.03], [0.05, -0.46, 0.33], [0.03, 0.21, -0.22]]}, {"site": "N4", "mean": -0.51, "tensor": [[-0.19, -0.16, 0.06], [0.09, -1.11, 0.36], [0.01, 0, -0.24]]}, {"site": "N5", "mean": -0.47, "tensor": [[-0.4, -0.32, 0.16], [0, -0.64, 0.36], [-0.15, 0.2, -0.38]]}, {"site": "N6", "mean": -0.34, "tensor": [[-0.01, 0.09, 0.23], [0.11, -0.44, 0.35], [0.1, 0.31, -0.56]]}, {"site": "N7", "mean": -0.42, "tensor": [[-0.45, 0.05, -0.21], [-0.29, -0.42, -0.3], [-0.17, 0.04, -0.39]]}, {"site": "N8", "mean": -0.58, "tensor": [[-0.88, -0.03, -0.25], [-0.25, -0.44, -0.04], [0.02, 0.1, -0.43]]}, {"site": "H1", "mean": 0.79, "tensor": [[0.87, 0.35, 0.52], [0.32, 0.63, 0.27], [0.71, 0.36, 0.89]]}, {"site": "H2", "mean": 0.77, "tensor": [[0.43, 0.21, -0.02], [0.26, 1.65, -0.04], [0.04, 0.11, 0.22]]}, {"site": "H3", "mean": 0.74, "tensor": [[0.41, 0.07, -0.17], [0.05, 0.58, -0.53], [-0.11, -0.55, 1.22]]}, {"site": "H4", "mean": 0.68, "tensor": [[1.3, -0.01, -0.01], [0.22, 0.45, -0.08], [-0.22, -0.11, 0.29]]}]}, "ground_state": {"method": "r²SCAN+rVV10", "program": "dft", "energy_above_hull_meV_per_atom": 280, "magnetic_order": "ferromagnetic", "kind_of_order_is_decided_in_this_method": false}, "notes_on_the_results": {"notes": ["The remaining notes are on the crystal's structure and ground state.", "The magnetic order is undecided, since the lowest states are too close to rank with confidence.", "The gap depends on the order: in r²SCAN+rVV10 and on the same k-points, another state, with opposed spins and no net moment, has a gap that is 0.09 eV wider."]}, "run_times": {"this_property": ["HSE06 single point (34 atoms, 18 k-points, spin-polarised): 77 s on 16 vCPUs (Intel Xeon).", "HSE06 DFPT permittivity and Born charges with their ground state (34 atoms, 18 k-points, further k-points of its own for the field's response, spin-polarised): 6.0 min on 32 vCPUs (Intel Xeon).", "Together these used 3.6 vCPU-hours."]}}